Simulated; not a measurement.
{"formula": "Cs2DyTmSe4", "space_group": "P2/m", "property": "Bader charges", "method": {"name": "r²SCAN+rVV10, with Bader's analysis of the density", "program": "our DFT code", "known_error": "In our tests on ten compounds of lanthanides with 4f in the core, our DFT code's charge on the lanthanide was 0.03 to 0.08 e higher than VASP's, and no other element's differed by more."}, "notes": ["A Bader charge is not an oxidation state: in a salt it's usually smaller, and in an alloy it also counts how the atoms share the space.", "Our own script averages the atoms' charges, and gives any maximum of the density on a bond between two like atoms of a non-metal or metalloid to those atoms.", "The remaining notes are on the crystal's structure and ground state.", "Dy and Tm are calculated as trivalent, with their 4f electrons held in the core, so those moments and levels are left out. Their PAW files are pslibrary's, regenerated with an added f projector that was set by agreement with VASP.", "Tm's empty 4f level may really lie below the conduction band, and narrow the gap.", "The gap in r²SCAN+rVV10 is usually too narrow, unless a real 4f level lies inside it."], "values": {"mean_charges_e": {"Cs": 0.77, "Dy": 1.9, "Tm": 1.92, "Se": -1.34}, "mean_basin_volumes_Å3": {"Cs": 36.3, "Dy": 16.6, "Tm": 15.5, "Se": 36.5}}, "structure": {"cell": {"a": 7.231, "b": 4.175, "c": 8.647, "beta": 106.18}, "sites": [["Cs", "1a", 0, 0, 0], ["Cs", "1e", 0.5, 0.5, 0], ["Dy", "1f", 0, 0.5, 0.5], ["Tm", "1g", 0.5, 0, 0.5], ["Se", "2m", 0.2316, 0, 0.686], ["Se", "2n", 0.2746, 0.5, 0.3152]], "relaxed_in": "r²SCAN+rVV10", "starting_structure": "a calculated one from the Alexandria database"}, "ground_state": {"method": "r²SCAN+rVV10", "program": "our DFT code", "energy_above_hull_meV_per_atom": 2, "magnetic_order_without_4f_moments": "none"}, "run_times": {"this_property": ["Our DFT code, r²SCAN+rVV10 single point with Bader charges (8 atoms, 144 k-points): 54 s on 4 vCPUs (Intel Xeon)."]}}